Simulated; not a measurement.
{"material": "ErS on AlGaN₂(10-10)", "family": "contacts to nitride semiconductors", "design": {"semiconductor": "AlGaN2", "face": "(10-10)", "contact": "ErS"}, "name": "ErS on AlGaN₂(10-10)", "semiconductor": "AlGaN2", "semiconductor_face": "(10-10)", "contact": "ErS", "contact_structure": "relaxed from COD 1527342", "contact_space_group": "Fm-3m", "spin": "none, so any magnetic order is left out", "terminating_element": null, "segregated_element": null, "method": "Periodic cells of alternating semiconductor and contact, each with two interfaces and its own orientation of the contact, which takes the strain. The learned potential PET-MAD chose each cell's endings and arrangement. Our DFT code then relaxed all but the semiconductor's middle in r²SCAN (PAW, 480 eV). A barrier joins r²SCAN's Fermi level to the bulk's HSE06 band edges through the electrostatic potential in that middle, with spin–orbit coupling in the valence edge. It is the named face's, and the interface energy is the mean of that face's and the opposite one's. The interface energy is against the bulk semiconductor and the strained contact, whose strain energy is the learned potential's, at the chemical potentials given, which are in the middle of any range that is left free, and against the pure element for any added atoms. That with no reservoir has each cell at the potentials that favour it least, of those that the two crystals allow with the difference between the two mixed elements held as given. A relaxation has settled once its forces are under 0.12 eV/Å and the next step promises under 0.03 eV, or once they are under 0.35 eV/Å and two steps have gained under 0.03 eV.", "check_against_measurements": {"summary": "This method failed its comparison with measurements on such contacts. Against published electron barriers of 13 contacts on GaN and AlN, it was 1.16 eV off (root mean square), though studies of n-type and p-type layers differ by more than that among themselves. Within one study, the difference between two contacts was 1.00 eV off, which is worse than the 0.42 eV of predicting none. AlGaN₂, BN, most compounds and interface energies are unchecked. That comparison came before the search was made to favour stoichiometric faces, and a rerun of most of its cases was still worse than predicting none. The calculated gaps of GaN and AlN are 3.15 and 5.61 eV, against a measured 3.43 (Liu et al., MRS Proceedings) and 6.02 (Physical Review B 82, 075208, 2010). So these values are this method's, and aren't known to be a real contact's.", "properties": {}}, "known_limit": "Where our DFT code holds a lanthanide's 4f shell in the core, it uses pslibrary's PAW files with an added f projector. That projector was set by agreement with VASP, so a repeat in VASP isn't wholly independent.", "notes": ["with one cell, the barrier is that of the arrangement found, and another search could give a different one", "this face is nonpolar, but the ordered crystal's two sides differ, so the barrier is one side's, and is rough, as the potential's slope in the semiconductor's middle is followed in a straight line to the face", "the 4f electrons of Er are held in the core, as for a trivalent atom", "every interface is clean and at 0 K; the search lets the outer 3 to 4 Å of each crystal mix, which for a reactive metal can take up most or all of the contact, as that may be only 11 Å thick", "the search is short and can miss the lowest arrangement, and the barriers have no image lowering or band bending", "the k-mesh is shifted to leave out the zone's centre, so states at a band's very edge aren't sampled; a negative barrier means that the Fermi level lies in the band, and its size is rough", "VASP supplied the band edges' small steps from the k-mesh to the true extrema, and the spin–orbit shift", "the learned potential was given Y in place of Er", "the two mixed elements' chemical potentials differ as the energies of formation of AlN and GaN do, or as nearly as the contact allows", "in choosing the cells, any more or less N than a stoichiometric face has was priced at whichever end of the semiconductor's range of chemical potentials favours it least", "AlGaN₂ is an ordered crystal, which stands for the alloy with equal parts"], "electron_barrier_eV": 1.55, "hole_barrier_eV": 2.64, "hse06_band_gap_eV": 4.18, "interface_energy_J_per_m2": 0.7, "interface_energy_with_no_reservoir_J_per_m2": 1.06, "values_are": "means over the cells", "cells_without_a_result": 0, "barrier_standard_error_eV": 0.27, "barrier_standard_error_is": "from the 0.27 eV by which such a contact's cells usually scatter", "chemical_potentials_against_the_elements_eV": {"Al": -2.6, "Ga": -0.65, "N": -0.65, "Er": -2.24, "S": -2.24}, "cells": [{"contact_face": "(111)", "contact_strains_percent": [6.0, -5.6], "area_angstrom2": 64.1, "formula": "Al36Er22Ga39N76S21", "electron_barrier_eV": 1.55, "hole_barrier_eV": 2.64, "interface_energy_J_per_m2": 0.7, "rough_electron_barrier_at_the_opposite_face_eV": 2.0, "k_mesh": [4, 4, 1], "largest_force_eV_per_angstrom": 0.066, "relaxation_settled": true, "thickest_mixed_layer_angstrom": 0.0, "contact_atoms": 43, "contact_atoms_over_3.6_angstrom_from_the_semiconductors": 29, "structure_from_the_learned_potential": {"lattice_angstrom": [[-6.291, 0.0, 0.0], [-3.145, -10.195, 0.0], [-0.128, 4.165, 41.204]], "species": ["Er", "Er", "Er", "Er", "Er", "S", "S", "S", "S", "S", "Er", "Er", "Er", "Er", "S", "N", "Ga", "N", "Ga", "N", "N", "Ga", "Ga", "Al", "Al", "N", "Al", "N", "N", "Al", "N", "N", "N", "Ga", "N", "Ga", "N", "Ga", "Ga", "Al", "Al", "Al", "N", "Al", "N", "N", "N", "N", "N", "N", "N", "Ga", "Ga", "Ga", "Ga", "Al", "N", "Al", "N", "Al", "N", "Al", "N", "Ga", "N", "Ga", "N", "Ga", "N", "Ga", "N", "Al", "N", "Al", "N", "Al", "N", "Al", "N", "Ga", "N", "Ga", "N", "Ga", "N", "Ga", "N", "Al", "N", "Al", "N", "Al", "N", "Al", "N", "Ga", "N", "Ga", "N", "Ga", "N", "Ga", "N", "Al", "N", "Al", "N", "Al", "N", "Al", "N", "Ga", "N", "Ga", "N", "Ga", "N", "Ga", "N", "Al", "N", "Al", "N", "Al", "N", "Al", "N", "Ga", "N", "Ga", "N", "Ga", "N", "Ga", "N", "Al", "Al", "Al", "Al", "N", "N", "N", "N", "N", "Ga", "N", "Ga", "Ga", "Ga", "N", "N", "Al", "Al", "N", "N", "N", "N", "Al", "Al", "Ga", "Ga", "N", "N", "N", "N", "Ga", "Er", "Er", "Er", "S", "S", "S", "S", "S", "Er", "Er", "Er", "Er", "Er", "S", "S", "S", "S", "S", "Er", "Er", "Er", "Er", "Er", "S", "S", "S", "S", "S"], "cartesian_positions_angstrom": [[-5.56, -4.321, -18.399], [-2.413, -2.396, -18.364], [-5.583, -0.41, -18.351], [-5.545, -8.462, -18.292], [-2.392, -6.525, -18.234], [-6.39, -6.281, -16.817], [-3.36, -0.356, -16.787], [-3.397, -4.426, -16.761], [-3.416, -8.703, -16.676], [-6.596, -2.387, -16.678], [-1.494, -4.308, -14.702], [-7.926, -9.909, -14.502], [-1.598, -0.381, -14.503], [-4.632, -5.407, -14.443], [-7.957, -7.116, -14.356], [-6.171, -4.464, -13.22], [-3.274, -2.492, -13.23], [-3.112, -4.454, -13.197], [-5.995, -2.47, -13.177], [-6.276, -9.634, -13.15], [-3.272, -9.663, -13.101], [-6.038, -7.72, -13.102], [-3.478, -7.759, -13.054], [-6.274, -5.068, -11.404], [-3.125, -5.071, -11.395], [-3.146, -1.896, -11.37], [-3.153, -0.005, -11.341], [-6.294, -6.978, -11.35], [-6.269, -1.902, -11.335], [-6.311, -0.016, -11.312], [-3.177, -6.98, -11.329], [-1.556, -4.529, -10.475], [-4.703, -4.525, -10.459], [-1.567, -2.573, -10.467], [-7.873, -9.616, -10.442], [-7.875, -7.654, -10.453], [-4.737, -9.612, -10.419], [-4.701, -2.57, -10.415], [-4.737, -7.644, -10.375], [-7.857, -5.093, -8.641], [-4.714, -5.087, -8.628], [-4.72, 0.008, -8.616], [-1.572, -1.897, -8.645], [-1.58, -0.003, -8.608], [-7.867, -6.989, -8.638], [-4.712, -1.887, -8.618], [-4.725, -6.979, -8.596], [-3.138, -4.518, -7.728], [-6.29, -4.516, -7.728], [-3.149, -9.616, -7.716], [-6.296, -9.614, -7.712], [-6.293, -2.553, -7.72], [-3.138, -2.555, -7.715], [-3.143, -7.65, -7.709], [-6.302, -7.65, -7.705], [-3.143, -5.087, -5.902], [-3.144, -6.982, -5.902], [-6.29, -5.086, -5.902], [-6.294, -6.981, -5.9], [-3.145, -10.187, -5.896], [-6.292, -1.887, -5.907], [-6.291, -10.188, -5.894], [-3.144, -1.887, -5.905], [-4.718, -7.645, -4.994], [-4.718, -9.611, -4.994], [-7.864, -7.645, -4.994], [-7.864, -9.611, -4.994], [-1.573, -2.548, -4.994], [-1.573, -4.514, -4.994], [-4.718, -2.548, -4.994], [-4.718, -4.514, -4.994], [-1.573, -5.086, -3.178], [-7.864, -6.978, -3.178], [-4.718, -5.086, -3.178], [-4.718, -6.978, -3.178], [-7.864, -10.184, -3.178], [-4.718, -1.881, -3.178], [-4.718, -10.184, -3.178], [-1.573, -1.881, -3.178], [-3.145, -7.645, -2.27], [-3.145, -9.611, -2.27], [-6.291, -7.645, -2.27], [-6.291, -9.611, -2.27], [-6.291, -2.548, -2.27], [-6.291, -4.514, -2.27], [-3.145, -2.548, -2.27], [-3.145, -4.514, -2.27], [-6.291, -5.086, -0.454], [-6.291, -6.978, -0.454], [-3.145, -5.086, -0.454], [-3.145, -6.978, -0.454], [-6.291, -10.184, -0.454], [-3.145, -1.881, -0.454], [-3.145, -10.184, -0.454], [-6.291, -1.881, -0.454], [-7.864, -7.645, 0.454], [-7.864, -9.611, 0.454], [-4.718, -7.645, 0.454], [-4.718, -9.611, 0.454], [-4.718, -2.548, 0.454], [-4.718, -4.514, 0.454], [-1.573, -2.548, 0.454], [-1.573, -4.514, 0.454], [-4.718, -5.086, 2.27], [-4.718, -6.978, 2.27], [-1.573, -5.086, 2.27], [-7.864, -6.978, 2.27], [-4.718, -10.184, 2.27], [-1.573, -1.881, 2.27], [-7.864, -10.184, 2.27], [-4.718, -1.881, 2.27], [-6.291, -7.645, 3.178], [-6.291, -9.611, 3.178], [-3.145, -7.645, 3.178], [-3.145, -9.611, 3.178], [-3.145, -2.548, 3.178], [-3.145, -4.514, 3.178], [-6.291, -2.548, 3.178], [-6.291, -4.514, 3.178], [-3.145, -5.086, 4.994], [-3.145, -6.978, 4.994], [-6.291, -5.086, 4.994], [-6.291, -6.978, 4.994], [-3.145, -10.184, 4.994], [-6.291, -1.881, 4.994], [-6.291, -10.184, 4.994], [-3.145, -1.881, 4.994], [-4.718, -7.644, 5.885], [-4.725, -9.607, 5.907], [-7.863, -7.642, 5.895], [-7.856, -9.603, 5.908], [-1.577, -2.551, 5.889], [-1.578, -4.516, 5.915], [-4.715, -2.548, 5.873], [-4.713, -4.511, 5.913], [-1.586, 0.006, 7.699], [-4.695, 0.024, 7.706], [-7.876, -5.092, 7.718], [-4.703, -5.082, 7.715], [-4.714, -1.87, 7.699], [-1.587, -1.89, 7.729], [-4.726, -6.972, 7.73], [-7.858, -6.99, 7.745], [-3.146, -9.574, 8.558], [-6.269, -2.566, 8.554], [-6.29, -4.521, 8.595], [-3.18, -2.561, 8.604], [-6.268, -7.679, 8.618], [-3.169, -7.613, 8.62], [-3.144, -4.525, 8.687], [-6.276, -9.634, 8.688], [-0.034, 0.008, 10.29], [-6.289, -5.124, 10.362], [-6.256, -1.869, 10.382], [-3.192, -1.914, 10.48], [-6.315, -7.01, 10.491], [-3.146, -6.962, 10.521], [-3.082, -0.026, 10.554], [-3.141, -5.068, 10.557], [-1.557, -2.634, 10.985], [-7.883, -7.814, 11.032], [-7.909, -9.656, 11.323], [-1.489, -4.464, 11.379], [-4.79, -4.65, 11.404], [-4.6, -9.742, 11.442], [-4.699, -2.518, 11.578], [-4.724, -7.578, 11.954], [-6.039, -0.337, 13.096], [-6.154, -4.28, 13.193], [-3.941, -8.448, 14.69], [-7.074, -6.364, 14.721], [-0.873, -2.281, 14.796], [-3.963, -0.242, 14.86], [-3.958, -4.347, 14.868], [-8.065, -8.386, 16.35], [-4.916, -6.395, 16.352], [-4.919, -2.298, 16.406], [-1.801, -4.355, 16.417], [-1.81, -0.251, 16.409], [-5.913, -8.4, 17.994], [-2.77, -6.382, 18.002], [-5.899, -4.34, 18.012], [-2.751, -2.3, 18.03], [-5.918, -0.244, 18.006], [-6.863, -2.304, 19.658], [-3.74, -0.249, 19.615], [-3.743, -8.414, 19.634], [-6.887, -6.359, 19.62], [-3.724, -4.346, 19.643], [-1.591, -0.294, 21.264], [-7.836, -8.387, 21.208], [-4.729, -6.361, 21.262], [-1.559, -4.336, 21.296], [-4.664, -2.288, 21.279]]}, "structure_relaxed_in_r2scan": {"lattice_angstrom": [[-6.291, 0.0, 0.0], [-3.145, -10.195, 0.0], [-0.269, 4.117, 40.703]], "species": ["Er", "Er", "Er", "Er", "Er", "S", "S", "S", "S", "S", "Er", "Er", "Er", "Er", "S", "N", "Ga", "N", "Ga", "N", "N", "Ga", "Ga", "Al", "Al", "N", "Al", "N", "N", "Al", "N", "N", "N", "Ga", "N", "Ga", "N", "Ga", "Ga", "Al", "Al", "Al", "N", "Al", "N", "N", "N", "N", "N", "N", "N", "Ga", "Ga", "Ga", "Ga", "Al", "N", "Al", "N", "Al", "N", "Al", "N", "Ga", "N", "Ga", "N", "Ga", "N", "Ga", "N", "Al", "N", "Al", "N", "Al", "N", "Al", "N", "Ga", "N", "Ga", "N", "Ga", "N", "Ga", "N", "Al", "N", "Al", "N", "Al", "N", "Al", "N", "Ga", "N", "Ga", "N", "Ga", "N", "Ga", "N", "Al", "N", "Al", "N", "Al", "N", "Al", "N", "Ga", "N", "Ga", "N", "Ga", "N", "Ga", "N", "Al", "N", "Al", "N", "Al", "N", "Al", "N", "Ga", "N", "Ga", "N", "Ga", "N", "Ga", "N", "Al", "Al", "Al", "Al", "N", "N", "N", "N", "N", "Ga", "N", "Ga", "Ga", "Ga", "N", "N", "Al", "Al", "N", "N", "N", "N", "Al", "Al", "Ga", "Ga", "N", "N", "N", "N", "Ga", "Er", "Er", "Er", "S", "S", "S", "S", "S", "Er", "Er", "Er", "Er", "Er", "S", "S", "S", "S", "S", "Er", "Er", "Er", "Er", "Er", "S", "S", "S", "S", "S"], "cartesian_positions_angstrom": [[-5.522, -4.292, -18.281], [-2.368, -2.371, -18.215], [-5.557, -0.421, -18.231], [-5.511, -8.473, -18.166], [-2.354, -6.544, -18.062], [-6.334, -6.254, -16.729], [-3.355, -0.338, -16.722], [-3.359, -4.41, -16.701], [-3.401, -8.733, -16.59], [-6.549, -2.38, -16.6], [-1.494, -4.304, -14.647], [-7.913, -10.018, -14.428], [-1.576, -0.338, -14.508], [-4.632, -5.335, -14.424], [-7.975, -7.115, -14.371], [-6.166, -4.44, -13.204], [-3.298, -2.459, -13.236], [-3.107, -4.44, -13.187], [-6.012, -2.435, -13.19], [-6.257, -9.631, -13.148], [-3.274, -9.653, -13.088], [-6.059, -7.712, -13.113], [-3.444, -7.755, -13.057], [-6.271, -5.057, -11.404], [-3.126, -5.06, -11.396], [-3.144, -1.885, -11.356], [-3.147, -0.001, -11.339], [-6.29, -6.97, -11.35], [-6.272, -1.893, -11.324], [-6.312, -0.012, -11.307], [-3.175, -6.97, -11.326], [-1.555, -4.52, -10.466], [-4.702, -4.513, -10.451], [-1.568, -2.564, -10.473], [-7.869, -9.606, -10.434], [-7.872, -7.649, -10.46], [-4.735, -9.6, -10.41], [-4.702, -2.558, -10.423], [-4.735, -7.636, -10.384], [-7.857, -5.087, -8.644], [-4.713, -5.08, -8.633], [-4.718, 0.013, -8.619], [-1.572, -1.89, -8.64], [-1.58, 0.004, -8.611], [-7.866, -6.983, -8.636], [-4.712, -1.882, -8.614], [-4.724, -6.972, -8.593], [-3.138, -4.512, -7.724], [-6.288, -4.51, -7.724], [-3.148, -9.61, -7.712], [-6.295, -9.608, -7.706], [-6.293, -2.549, -7.722], [-3.138, -2.551, -7.718], [-3.142, -7.647, -7.713], [-6.302, -7.646, -7.708], [-3.144, -5.086, -5.907], [-3.144, -6.981, -5.899], [-6.291, -5.085, -5.906], [-6.293, -6.98, -5.897], [-3.145, -10.187, -5.9], [-6.292, -1.886, -5.902], [-6.292, -10.187, -5.898], [-3.144, -1.886, -5.9], [-4.718, -7.645, -4.994], [-4.718, -9.611, -4.994], [-7.864, -7.645, -4.994], [-7.864, -9.611, -4.994], [-1.573, -2.548, -4.994], [-1.573, -4.514, -4.994], [-4.718, -2.548, -4.994], [-4.718, -4.514, -4.994], [-1.573, -5.086, -3.178], [-7.864, -6.978, -3.178], [-4.718, -5.086, -3.178], [-4.718, -6.978, -3.178], [-7.864, -10.184, -3.178], [-4.718, -1.881, -3.178], [-4.718, -10.184, -3.178], [-1.573, -1.881, -3.178], [-3.145, -7.645, -2.27], [-3.145, -9.611, -2.27], [-6.291, -7.645, -2.27], [-6.291, -9.611, -2.27], [-6.291, -2.548, -2.27], [-6.291, -4.514, -2.27], [-3.145, -2.548, -2.27], [-3.145, -4.514, -2.27], [-6.291, -5.086, -0.454], [-6.291, -6.978, -0.454], [-3.145, -5.086, -0.454], [-3.145, -6.978, -0.454], [-6.291, -10.184, -0.454], [-3.145, -1.881, -0.454], [-3.145, -10.184, -0.454], [-6.291, -1.881, -0.454], [-7.864, -7.645, 0.454], [-7.864, -9.611, 0.454], [-4.718, -7.645, 0.454], [-4.718, -9.611, 0.454], [-4.718, -2.548, 0.454], [-4.718, -4.514, 0.454], [-1.573, -2.548, 0.454], [-1.573, -4.514, 0.454], [-4.718, -5.086, 2.27], [-4.718, -6.978, 2.27], [-1.573, -5.086, 2.27], [-7.864, -6.978, 2.27], [-4.718, -10.184, 2.27], [-1.573, -1.881, 2.27], [-7.864, -10.184, 2.27], [-4.718, -1.881, 2.27], [-6.291, -7.645, 3.178], [-6.291, -9.611, 3.178], [-3.145, -7.645, 3.178], [-3.145, -9.611, 3.178], [-3.145, -2.548, 3.178], [-3.145, -4.514, 3.178], [-6.291, -2.548, 3.178], [-6.291, -4.514, 3.178], [-3.145, -5.086, 4.994], [-3.145, -6.978, 4.994], [-6.291, -5.086, 4.994], [-6.291, -6.978, 4.994], [-3.145, -10.184, 4.994], [-6.291, -1.881, 4.994], [-6.291, -10.184, 4.994], [-3.145, -1.881, 4.994], [-4.719, -7.642, 5.898], [-4.726, -9.602, 5.894], [-7.864, -7.643, 5.906], [-7.855, -9.604, 5.897], [-1.576, -2.549, 5.902], [-1.578, -4.513, 5.902], [-4.714, -2.547, 5.898], [-4.713, -4.51, 5.901], [-1.591, 0.006, 7.696], [-4.697, 0.01, 7.704], [-7.876, -5.082, 7.717], [-4.709, -5.072, 7.718], [-4.702, -1.884, 7.715], [-1.581, -1.886, 7.722], [-4.73, -6.969, 7.73], [-7.858, -6.983, 7.737], [-3.148, -9.554, 8.521], [-6.28, -2.551, 8.609], [-6.292, -4.507, 8.574], [-3.148, -2.556, 8.662], [-6.275, -7.682, 8.631], [-3.167, -7.6, 8.629], [-3.148, -4.521, 8.66], [-6.284, -9.634, 8.664], [-0.033, 0.04, 10.257], [-6.308, -5.108, 10.346], [-6.251, -1.822, 10.376], [-3.146, -1.916, 10.5], [-6.32, -7.005, 10.475], [-3.148, -6.94, 10.514], [-3.104, -0.024, 10.555], [-3.133, -5.024, 10.549], [-1.522, -2.508, 11.348], [-7.89, -7.798, 11.075], [-7.932, -9.642, 11.31], [-1.49, -4.475, 11.334], [-4.804, -4.612, 11.366], [-4.618, -9.664, 11.369], [-4.7, -2.511, 11.524], [-4.729, -7.548, 11.895], [-6.228, -0.444, 12.973], [-6.274, -4.207, 13.08], [-4.04, -8.483, 14.598], [-7.154, -6.336, 14.612], [-0.953, -2.292, 14.798], [-4.065, -0.252, 14.725], [-4.032, -4.365, 14.766], [-8.137, -8.385, 16.114], [-4.998, -6.379, 16.17], [-4.977, -2.294, 16.178], [-1.892, -4.308, 16.279], [-1.93, -0.305, 16.268], [-6.0, -8.402, 17.769], [-2.859, -6.422, 17.772], [-5.982, -4.36, 17.802], [-2.875, -2.317, 17.837], [-6.004, -0.235, 17.785], [-6.98, -2.319, 19.391], [-3.829, -0.263, 19.362], [-3.824, -8.42, 19.402], [-7.01, -6.398, 19.386], [-3.792, -4.365, 19.368], [-1.696, -0.335, 20.955], [-7.923, -8.42, 20.904], [-4.836, -6.385, 20.936], [-1.657, -4.359, 20.979], [-4.768, -2.324, 20.97]]}}], "notes_on_the_results": {"notes": ["the search could add or remove atoms at the chemical potentials given, as if from a reservoir, and the interface energy includes what that gained; had the two crystals been their only source, with pure elements left over or the alloy's proportions shifted, the same cells would give 1.06 J/m², or less if those elements reacted in turn"]}, "run_times": ["structure search with the learned potential PET-MAD (194 atoms): 580 s on 16 vCPUs (Intel Xeon).", "r²SCAN relaxation in our DFT code (194 atoms): 498 s on 16 vCPUs (AMD EPYC).", "r²SCAN single point in our DFT code (194 atoms): 1,906 s on 16 vCPUs (Intel Xeon)."]}